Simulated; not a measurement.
{"film": "amorphous In–Ga–Zn oxide (In:Ga:Zn = 1:1:2)", "defect": "one H in an oxygen vacancy", "method": "Plane-wave PAW DFT in VASP 6.6.1, with the potentials In_d, Ga_d_GW, Zn, O and H, at 450 eV, in a periodic amorphous cell of about 72 metal atoms, made self-consistent at the one k-point (¼, ¼, ¼). Each run begins with a rough one in PBEsol, which in a charged cell gives a BRMIX warning, as it starts from neutral atoms. Every run is a single point at a structure that r²SCAN relaxed in our DFT code, in a cell that a learned potential had quenched. A defect's structure is a minimum from a search about one site. It needn't be the lowest there, nor its charge the stable one. The cell has one defect for about 100 O, and a uniform background cancels any charge. Its O are matched to the perfect film's by the least movement, which also names any vacant site, and a distance from the defect is from the nearest of that site and its H. r²SCAN and LAK are meta-GGAs, and HSE06 is a screened hybrid. A quadrupole coupling, as NMR sees it, is C_Q = eQV_zz/h, where V_zz is the largest principal value in size of the electric field gradient at the nucleus, with the atoms at rest and no spin. η is that tensor's asymmetry, from 0 to 1, and near 1 the sign of C_Q means little. Q is 2.85783 for ²H, −25.58 for ¹⁷O, 772 for ¹¹⁵In, 107 for ⁷¹Ga and 122 for ⁶⁷Zn, in mb (Pyykkö, Mol. Phys. 116, 1328, 2018), the last good to 8%. The cores are frozen, so their polarisation is left out. The atoms described are any H, any hydroxyl's O, the nearest metal to any H on metal and, where electrons are trapped, the nearby metal or pair of metals whose spheres gain most s electrons in r²SCAN. Beside an H, those must also match the metals that hold the electrons in our DFT code. If that leaves no O or no metal, the most changed one is added, which is that within 4 Å whose 1s level the defect moves most, up or down. In, Ga and Zn count as bonded to O within 2.65, 2.35 and 2.5 Å, and to H within 2.45, 2.2 and 2.25, and H to O within 1.3.", "film's_making": "The film is modelled by 8 cubic, periodic and stoichiometric cells of 162 atoms, with no surface and no hydrogen of their own. A learned potential cooled each from a melt, at 30 K/ps from 1,900 to 700 K, at no pressure. Most compositions were cooled more slowly, but those like this one then tend to crystallise. r²SCAN relaxed the cells to zero pressure, though a cube keeps a shear stress of about 1 GPa, and aged them: it put a vacancy (neutral, and +2) or a proton at each O, or a hydride beside each metal atom, relaxed, undid that and relaxed again, and kept any form that was over 0.04 eV lower with no O–O or metal–metal bond. A wider search can still find lower ones. A sputtered or ALD film isn't made so, and its structure may differ.", "known_errors": "Against PySCF's r²SCAN with all electrons in 11 small molecules, the gradients at In, Ga and Zn were on average 10 to 12% too small with the usual potentials, and 2 to 4% with semicore ones, which free the next s and p shells. With either they were about 4% too small at O, and 3% too large at H. In four cells of amorphous InGaZnO₄, semicore potentials raised In's by 10%, Ga's by 9% and Zn's by 4%. No value here is corrected for that. In five defects' cells with the usual potentials, a cutoff of 600 eV or four k-points moved an element's in r²SCAN by under 1% on average. No larger cell was tried, and no second code has repeated a film.", "lab_check": "Against seven measured couplings of Zn, Ga and O in crystalline oxides and hydroxides, r²SCAN's median miss was 20%, which misses our bar of 15%, LAK's 20% and HSE06's 18%. r²SCAN's were 20 to 26% too small at three Ga, 43% at the one Zn, and up to 17% too large at three O. With semicore potentials, which we tried afterwards, its median miss was 18%. We found none at In or H, or in a film.", "series": "Quadrupole couplings: single H atoms in oxygen vacancies in amorphous In–Ga–Zn oxide (In:Ga:Zn = 1:1:2)", "cell": {"name": "cell 8, site 133", "atoms_with_no_defect": "In18 Ga18 Zn36 O90", "side_Å": 12.73, "film's_density_g/cm³": 5.67}, "charge": "+1", "hydrogen_is": "H on metal", "metals_about_the_vacant_site_in_the_perfect_film": "In2Zn2", "atoms_within_4_Å_of_the_defect_or_described_below,_by_their_numbers_in_this_cell,_xyz_in_Å": "the vacant site: 0.16 -0.09 0.16; H 161: 0.00 0.00 0.00; Zn 65: -0.70 -1.51 0.02; In 8: -1.16 1.61 -0.49; In 13: 1.00 -0.29 -2.17; O 102: 0.40 -2.30 1.46; O 117: -0.77 0.87 -2.43; Zn 47: 1.08 -0.81 2.59; O 88: 0.86 2.68 0.05; O 74: -0.43 -2.06 -1.99; O 112: 1.11 1.24 2.78; O 73: -1.36 2.37 1.51; O 80: 2.16 -2.00 -1.39; O 155: -2.49 -1.97 -0.16; Ga 24: 0.45 2.67 1.85; O 93: -3.14 0.95 -0.21; O 99: 2.22 1.42 -2.10; O 78: 3.38 0.85 0.85; Zn 52: 2.74 2.18 -0.45; Zn 43: 1.83 -3.16 0.28", "nuclei": [{"nucleus": "²H of atom 161", "is": "an H on metal", "neighbours_(and_how_many_O_each_metal_has)": "Zn at 1.67 Å (3 O), In at 2.04 Å (5 O), In at 2.40 Å (5 O); nearest O at 2.69 and 2.75 Å", "C_Q_MHz": {"r²SCAN": 0.043, "LAK": 0.045, "HSE06": 0.045}, "η": {"r²SCAN": 0.23, "LAK": 0.22, "HSE06": 0.23}}, {"nucleus": "¹⁷O of atom 102", "is": "the most changed O within 4 Å", "neighbours_(and_how_many_O_each_metal_has)": "Ga at 1.93 Å (4 O), Zn at 1.97 Å (3 O), Zn at 1.99 Å (4 O), Zn at 2.05 Å (4 O)", "from_the_defect_Å": 2.57, "in_the_perfect_film": "Ga at 1.88 Å (4 O), Zn at 1.97 Å (4 O), Zn at 1.99 Å (4 O), Zn at 2.13 Å (5 O)", "moved_from_there_Å": 0.24, "in_the_perfect_film_in_r²SCAN": {"C_Q_MHz": -2.06, "η": 0.43}, "C_Q_MHz": {"r²SCAN": 2.72, "LAK": 2.64, "HSE06": 2.77}, "η": {"r²SCAN": 0.4, "LAK": 0.43, "HSE06": 0.43}}, {"nucleus": "⁶⁷Zn of atom 65", "is": "the nearest metal to an H on metal", "neighbours": "O at 1.85, 1.97 and 2.10 Å; H at 1.67 Å; nearest metal In at 3.03 Å", "from_the_defect_Å": 1.67, "in_the_perfect_film": "O at 1.90, 1.97, 1.97 and 2.04 Å; nearest metal Zn at 2.96 Å", "moved_from_there_Å": 0.31, "in_the_perfect_film_in_r²SCAN": {"C_Q_MHz": -21.7, "η": 0.7}, "C_Q_MHz": {"r²SCAN": -24.9, "LAK": -25.1, "HSE06": -25.9}, "η": {"r²SCAN": 0.87, "LAK": 0.89, "HSE06": 0.84}}], "other_atoms_within_4_Å": {"columns": "the atom (and its neighbours), its distance from the defect in Å, C_Q in MHz in the perfect film in r²SCAN, the same here in r²SCAN, LAK and HSE06, and η here in r²SCAN", "rows": ["In 8 (5 O and 1 H, was 6 O) 2.04 -159 210 207 222 0.99", "In 13 (5 O and 1 H, was 6 O) 2.40 127 159 157 169 0.47", "O 117 (In2Ga) 2.69 4.45 4.84 4.45 5.11 0.39", "Zn 47 (4 O, was 5 O) 2.70 29.1 19.5 19.9 19.9 0.61", "O 88 (InGaZn2) 2.82 -1.94 -1.85 -1.78 -1.91 0.83", "O 74 (In2Zn2) 2.90 2.14 2.41 2.23 2.57 0.72", "O 112 (InGaZn2) 3.09 -1.62 -2.23 -2.06 -2.35 0.47", "O 73 (InGaZn2) 3.13 1.88 1.81 1.60 1.98 0.84", "O 80 (InGaZn2) 3.16 3.80 3.99 3.71 4.18 0.50", "O 155 (In2Zn2) 3.18 2.08 2.09 1.97 2.21 0.29", "Ga 24 (4 O) 3.25 16.0 15.0 15.0 15.5 0.21", "O 93 (InZn3) 3.29 3.10 2.85 2.70 2.95 0.46", "O 99 (In2Zn) 3.37 3.85 4.38 3.98 4.64 0.75", "O 78 (In2Zn) 3.42 3.80 3.64 3.40 3.86 0.10", "Zn 52 (4 O) 3.49 -17.9 -17.6 -17.8 -18.4 0.44", "Zn 43 (4 O) 3.50 -24.7 -25.5 -25.7 -26.9 0.31"]}, "run_times": ["r²SCAN ground state, with core levels and field gradients, in VASP, 2 runs (162 atoms): 724 to 878 s each on 16 vCPUs (AMD EPYC).", "LAK ground state, with core levels and field gradients, in VASP (162 atoms): 507 s on 16 vCPUs (Intel Xeon).", "HSE06 ground state, with core levels and field gradients, in VASP (162 atoms): 2,150 s on 16 vCPUs (AMD EPYC)."]}